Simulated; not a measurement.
{"formula": "AgAu2PS4", "space_group": "I222", "property": "electric field gradients and quadrupole couplings", "method": {"name": "r²SCAN+rVV10", "program": "dft", "known_error": "These runs use's own PAW data, which differ from the ground state's."}, "notes": ["The gradients are for atoms at rest. Vzz is the tensor's principal value of largest size. A coupling is the size of eQVzz/h, for the isotope's tabulated quadrupole moment Q (Stone, IAEA, INDC(NDS)-0833, 2021).", "Spin–orbit coupling is left out, which can move the gradients at and beside Au. In our tests it moved some heavy elements' by next to nothing, and Bi's in Bi₂Se₃ by over half.", "The remaining notes are on the crystal's structure and ground state.", "r²SCAN+rVV10 puts Cu's and Ag's filled d levels too high, so such a compound's gap is typically 0.6 to 1.1 eV too narrow, and can close.", "With spin–orbit coupling a gap in r²SCAN+rVV10 is usually too narrow, so it needn't be nearer the real one than the gap without."], "structure": {"cell": {"a": 6.026, "b": 6.352, "c": 8.967}, "sites": [["Ag", "2a", 0, 0, 0], ["Au", "4h", 0.5, 0.2561, 0], ["P", "2d", 0, 0.5, 0], ["S", "8k", 0.1847, 0.3118, 0.8558]], "relaxed_in": "r²SCAN+rVV10", "starting_structure": "a calculated one from the Alexandria database"}, "values": {"sites": {"Ag": {"Vzz_1e21_V_per_m2": -5.45, "asymmetry": 0.78}, "Au": {"Vzz_1e21_V_per_m2": -43.4, "asymmetry": 0.3, "Vzz_axis": "towards a neighbouring S", "isotope": "197Au", "quadrupole_coupling_size_MHz": 575, "highest_NQR_line_MHz": 292}, "P": {"Vzz_1e21_V_per_m2": -0.51, "asymmetry": 0.31}, "S": {"Vzz_1e21_V_per_m2": 16.8, "asymmetry": 0.6, "isotope": "33S", "quadrupole_coupling_size_MHz": 28.2, "highest_NQR_line_MHz": 14.9}}}, "ground_state": {"method": "r²SCAN+rVV10", "program": "dft", "energy_above_hull_meV_per_atom": 40, "magnetic_order": "none"}, "notes_on_the_results": {"notes": ["By Löwdin's projections in the DFT code, Au's d orbitals hold 9.70 electrons, and dxy + dx²−y² − (dxz + dyz)/2 − dz² is +0.22, with z along the axis of Vzz. These counts move charge from anions to cations, so they compare only between sites with like neighbours, and to about 0.03 electron. A positive imbalance makes Vzz more positive, but uneven p orbitals, which aren't counted, often outweigh it.", "The gradient at Au is less sure than the known error says. Those of linear gold(I) were 11 to 38% too small, and those of square-planar gold(III) up to 1.9 mm/s off, most of all where the measured one is near zero."]}, "run_times": {"this_property": ["r²SCAN+rVV10 single point with electric field gradients (8 atoms, 6×6×6 k-mesh): 14 s on 4 vCPUs (Intel Xeon).", "r²SCAN+rVV10 single point (8 atoms, 6×6×6 k-mesh): 27 s on 4 vCPUs (AMD EPYC).", "Together these used 2.7 vCPU-minutes."]}}